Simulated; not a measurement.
{"formula": "CrIrSe4", "space_group": "P2_1/c", "property": "plasma frequency and Fermi velocity", "method": {"name": "r²SCAN", "program": "The DFT code and BoltzTraP2 26.3.1", "known_error": "In our tests on 28 metals, its plasma frequencies missed the measured ones by 13% in the median and were mostly too high, most of all in the magnets Fe and FeSn, at 1.7 and 2.6 times the measured."}, "notes": ["BoltzTraP2 interpolated the bands from 257 irreducible k-points. The sums over the Fermi surface are at 300 K, without spin–orbit coupling. The plasma frequency is Drude's, unscreened. All electrons are taken to have one mean free path λ, which isn't calculated. Correlations that make electrons heavier are left out.", "These are the figures of the magnetic order that is given, and can change much with that order.", "The remaining notes are on the crystal's structure and ground state.", "Without a U, r²SCAN can turn an insulating sulfide or selenide with moments into a metal, as r²SCAN did GaV₄S₈ in our tests, though most such metals had no gap in HSE06 either.", "r²SCAN can give a metal moments that are too large, or that the real one lacks, and can choose the wrong order."], "caution": "The crystal's structure or ground state is in some doubt; see the notes after the results.", "values": {"plasma_frequency_eV": 2.32, "rms_fermi_velocity_1e5_m_per_s": 3.16, "resistivity_times_mean_free_path_1e-16_ohm_m2": 31.4, "lowest_plasma_frequency_eV": 2.02, "highest_plasma_frequency_eV": 2.62, "resistivity_times_mean_free_path_along_best_axis_1e-16_ohm_m2": 27.4, "resistivity_times_mean_free_path_along_worst_axis_1e-16_ohm_m2": 37.8, "spin_polarisation_of_current_percent": -34}, "structure": {"cell": {"a": 6.065, "b": 6.032, "c": 6.045, "beta": 90.63}, "sites": [["Cr", "2a", 0, 0, 0], ["Ir", "2d", 0.5, 0, 0.5], ["Se", "4e", 0.1301, 0.1327, 0.3688], ["Se", "4e", 0.3668, 0.6307, 0.3668]], "relaxed_in": "r²SCAN", "starting_structure": "a calculated one from the Alexandria database"}, "ground_state": {"method": "r²SCAN", "program": "dft", "energy_above_hull_meV_per_atom": 124, "magnetic_order": "ferromagnetic", "kind_of_order_is_decided_in_this_method": false}, "notes_on_the_results": {"notes": ["The plasma frequency is 2.62 eV at 22° from the normal to the bc plane, 2.26 at 22° from c and 2.02 along b, with a root mean square of 2.32.", "The resistivity times λ is 27.4 × 10⁻¹⁶ Ω m² at 10° from [101], 30.8 at 11° from [10−1] and 37.8 along b, with a harmonic mean of 31.4.", "The mean plasma frequency is 1.33 eV for the majority spin and 1.90 eV for the minority spin, which add in squares. In these sums the two spins have 0.20 and 0.17 states per eV and atom, with root-mean-square velocities of 2.47 and 3.82 × 10⁵ m/s. With one relaxation time, the current's spin polarisation is 34%, in favour of the minority spin.", "The remaining notes are on the crystal's structure and ground state.", "The magnetic order is undecided, since the lowest states are too close to rank with confidence."]}, "run_times": {"this_property": ["r²SCAN single point with band energies, 3 runs (12 atoms, 392 k-points, spin-polarised): from 31 s (bands at 320 k-points) to 58 s (bands at 257 k-points) on 16 vCPUs, summing to 2.3 min.", "BoltzTraP2, band interpolation and Boltzmann transport, 2 runs (12 atoms, 10 bands): 4 s (102 irreducible k-points) and 4 s (257 irreducible k-points) on 4 vCPUs (AMD EPYC).", "Together these used 37 vCPU-minutes."]}}